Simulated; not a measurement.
{"formula": "Hf2Pd9Zn", "space_group": "P4/mmm", "property": "relaxed structure and formation energy", "method": {"name": "r²SCAN", "program": "dft", "known_error": "On alloys and other crystals with few anions or none in our tests, it missed measured formation enthalpies by 0.05 eV per atom and volumes by 1.5% on average. Its competing phases and elements may have used any of our builds. Put on one zero, their energies agreed within 0.13 meV per atom in nine of ten, but about one magnetic run in fifty ended in another state."}, "notes": ["A learned potential took the relaxation's first steps, and DFT finished it. No distortion of lower symmetry was looked for, except any that an order of spins or orbitals brings, so the crystal may be unstable against one.", "The values with spin–orbit coupling rest on a further run, with no atom moved. All the others leave it out.", "The hull is built from a list of measured and predicted phases of these elements, in the same method. Most of those were relaxed by a learned potential and then loosely by DFT, which in a few left the potential's cell as it was.", "In our tests the cohesive energies of 22 transition metals missed by 0.4 eV per atom on average, and a compound carries its elements' errors in proportion.", "The states at the Fermi level are averaged over about 0.1 eV.", "A label such as Pd1 counts that element's sites, in the structure's order.", "The formation energy is relative to hcp Hf, fcc Pd (ferromagnetic in r²SCAN, unlike the real metal; the moments lower that metal by about 10 meV per Pd atom) and hcp Zn.", "Our list of phases has no other structure of this formula, so none was compared."], "structure": {"cell": {"a": 3.969, "c": 11.736}, "sites": [["Hf", "2g", 0, 0, 0.3256], ["Pd", "1c", 0.5, 0.5, 0], ["Pd", "2e", 0, 0.5, 0.5], ["Pd", "2h", 0.5, 0.5, 0.3328], ["Pd", "4i", 0, 0.5, 0.164], ["Zn", "1a", 0, 0, 0]], "relaxed_in": "r²SCAN", "before_relaxation": {"source": "a calculated one from the Alexandria database", "space_group": "P4/mmm", "cell": {"a": 3.998, "c": 11.849}, "sites": [["Hf", "2g", 0, 0, 0.3264], ["Pd", "1c", 0.5, 0.5, 0], ["Pd", "2e", 0, 0.5, 0.5], ["Pd", "2h", 0.5, 0.5, 0.3328], ["Pd", "4i", 0, 0.5, 0.1645], ["Zn", "1a", 0, 0, 0]]}}, "values": {"formation_energy_eV_per_atom": -0.721, "energy_above_hull_meV_per_atom": 5, "cohesive_energy_eV_per_atom": 4.98, "band_gap_eV": 0.0, "states_at_fermi_level_per_eV_per_atom": 0.48, "unenhanced_sommerfeld_coefficient_mJ_per_K2_per_mol_of_atoms": 1.13, "density_g_per_cm3": 12.39, "volume_Å3_per_atom": 15.41, "magnetic_order": "none", "formation_energy_with_spin_orbit_eV_per_atom": -0.719, "band_gap_with_spin_orbit_eV": 0.0, "states_at_fermi_level_with_spin_orbit_per_eV_per_atom": 0.49, "dimensions_of_bonding": 3, "is_polar": false, "nearest_neighbours_Å": {"Hf–Pd": 2.75, "Pd–Pd": 2.76, "Pd–Zn": 2.76}, "neighbours": {"Hf": "12 Pd (4 at 2.75, 4 at 2.81 and 4 at 2.85 Å) [cuboctahedron]", "Pd1": "8 Pd at 2.76 Å and 4 Zn at 2.81 Å [cuboctahedron]", "Pd2": "8 Pd (4 at 2.79 and 4 at 2.81 Å) and 4 Hf at 2.85 Å [cuboctahedron]", "Pd3": "8 Pd (4 at 2.79 and 4 at 2.80 Å) and 4 Hf at 2.81 Å [cuboctahedron]", "Pd4": "2 Hf at 2.75 Å, 8 Pd (2 at 2.76, 2 at 2.80 and 4 at 2.81 Å) and 2 Zn at 2.76 Å [cuboctahedron]", "Zn": "12 Pd (8 at 2.76 and 4 at 2.81 Å) [cuboctahedron]"}, "shortest_distances_of_other_pairs_Å": {"Hf–Zn": 3.82, "Hf–Hf": 3.97, "Zn–Zn": 3.97}, "lowest_mixture_of_other_formulas": [{"formula": "Hf3Pd12Zn", "space_group": "P4/mmm", "share_of_atoms": 0.8, "formation_energy_eV_per_atom": -0.767, "structure_is_by_analogy": true}, {"formula": "HfPd5", "space_group": "Cmmm", "share_of_atoms": 0.1, "formation_energy_eV_per_atom": -0.64, "structure_is_from": "the Materials Project"}, {"formula": "Pd2Zn", "space_group": "Pnma", "share_of_atoms": 0.1, "formation_energy_eV_per_atom": -0.48, "structure_is_from": "the Materials Project"}], "energy_above_that_mixture_meV_per_atom": 5}, "notes_on_the_results": {"notes": ["The relaxed crystal is itself among the listed phases, one from Alexandria.", "No lower state came from starting with parallel or opposed spins."]}, "run_times": {"relaxation_and_ground_state": ["The learned potential PET-MAD, first guess at the structure, which DFT may not use (12 atoms): 8 s on 4 vCPUs (Intel Xeon).", "r²SCAN single point, 9 runs (12 atoms): from 12 s (243 k-points, light settings) to 21 s (243 k-points, spin-polarised, light settings) on 4 vCPUs (AMD EPYC), summing to 2.4 min.", "r²SCAN single point, 3 runs (24 atoms, spin-polarised, light settings): from 18 s (100 k-points) to 25 s (128 k-points) on 16 vCPUs (AMD EPYC), summing to 63 s.", "r²SCAN relaxation (12 atoms, 196 k-points, 4 steps): 12 s on 16 vCPUs (AMD EPYC).", "r²SCAN single point with band energies (12 atoms, 256 k-points, bands at 126 k-points): 14 s on 16 vCPUs (AMD EPYC).", "r²SCAN single point with density of states (12 atoms, 150 k-points, 1,200-point k-mesh for the density of states): 20 s on 16 vCPUs (AMD EPYC).", "r²SCAN+SOC single point with density of states (12 atoms, 150 k-points, 1,200-point k-mesh for the density of states): 34 s on 16 vCPUs (AMD EPYC).", "Together these used 48 vCPU-minutes."]}}